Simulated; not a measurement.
{"formula": "SiH2", "space_group": "P2_1/m", "property": "electric field gradients and quadrupole couplings", "method": {"name": "r²SCAN+rVV10", "program": "dft", "known_error": "In our tests on 74 crystals, 83 quadrupole couplings of various elements lay typically 10% from the measured ones, and within 25% four times in five, though small ones can be far off."}, "notes": ["The gradients are for atoms at rest. Vzz is the tensor's principal value of largest size. A coupling is the size of eQVzz/h, for the isotope's tabulated quadrupole moment Q (Stone, IAEA, INDC(NDS)-0833, 2021). A site's number counts its element's sites in the structure's order.", "Our tests had no ²H.", "The remaining notes are on the crystal's structure and ground state.", "In a crystal of molecules, the gap in r²SCAN+rVV10 was typically 35 to 45% narrower than by G₀W₀ in our tests."], "caution": "Some of these results are doubtful; see the notes after them.", "structure": {"cell": {"a": 4.654, "b": 12.96, "c": 6.692, "beta": 97.44}, "sites": [["Si", "2e", 0.0597, 0.25, 0.4308], ["Si", "4f", 0.1869, 0.6032, 0.7085], ["Si", "4f", 0.4555, 0.6591, 1.0117], ["H", "2e", 0.1004, 0.25, 0.6554], ["H", "2e", 0.3562, 0.25, 0.3669], ["H", "4f", -0.0191, 0.5185, 0.7385], ["H", "4f", 0.2395, 0.1221, 0.9792], ["H", "4f", 0.3383, 0.6179, 0.1926], ["H", "4f", 0.391, 0.5654, 0.5712]], "relaxed_in": "r²SCAN+rVV10", "starting_structure": "a calculated one from the Materials Project"}, "values": {"sites": {"Si1": {"Vzz_1e21_V_per_m2": -0.71, "asymmetry": 0.96}, "Si2": {"Vzz_1e21_V_per_m2": 1.11, "asymmetry": 0.59}, "Si3": {"Vzz_1e21_V_per_m2": 0.66, "asymmetry": 0.84}, "H1": {"Vzz_1e21_V_per_m2": 1.39, "asymmetry": 0.03, "Vzz_axis": "towards a neighbouring Si", "isotope": "2H", "quadrupole_coupling_size_MHz": 0.096, "highest_NQR_line_MHz": 0.073}, "H2": {"Vzz_1e21_V_per_m2": 1.4, "asymmetry": 0.02, "Vzz_axis": "towards a neighbouring Si", "isotope": "2H", "quadrupole_coupling_size_MHz": 0.097, "highest_NQR_line_MHz": 0.073}, "H3": {"Vzz_1e21_V_per_m2": 1.38, "asymmetry": 0.03, "Vzz_axis": "towards a neighbouring Si", "isotope": "2H", "quadrupole_coupling_size_MHz": 0.096, "highest_NQR_line_MHz": 0.072}, "H4": {"Vzz_1e21_V_per_m2": 1.38, "asymmetry": 0.03, "Vzz_axis": "towards a neighbouring Si", "isotope": "2H", "quadrupole_coupling_size_MHz": 0.095, "highest_NQR_line_MHz": 0.072}, "H5": {"Vzz_1e21_V_per_m2": 1.37, "asymmetry": 0.02, "Vzz_axis": "towards a neighbouring Si", "isotope": "2H", "quadrupole_coupling_size_MHz": 0.095, "highest_NQR_line_MHz": 0.072}, "H6": {"Vzz_1e21_V_per_m2": 1.39, "asymmetry": 0.03, "Vzz_axis": "towards a neighbouring Si", "isotope": "2H", "quadrupole_coupling_size_MHz": 0.096, "highest_NQR_line_MHz": 0.073}}}, "ground_state": {"method": "r²SCAN+rVV10", "program": "dft", "energy_above_hull_meV_per_atom": 51, "magnetic_order": "none"}, "notes_on_the_results": {"notes": ["Where the asymmetry is near 1, Vzz's sign and axis say little."]}, "run_times": {"this_property": ["r²SCAN+rVV10 single point with electric field gradients (30 atoms, 96 k-points): 9 s on 16 vCPUs (AMD EPYC)."]}}